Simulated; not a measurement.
{"reaction": "Si(CH2tBu)Cl3 → SiCl3 + CH2tBu", "what": "Loss of CH2tBu from trichloro(neopentyl)silane as a radical, in the gas", "ligands": {"CH2tBu": "neopentyl"}, "about": "Each species is calculated as one uncharged molecule in vacuum, in its lowest form found, whatever its form in a real solid, liquid or vapour. Molecules are chosen to fill series, and some have never been made.", "series": ["Loss of CH2tBu from M(CH2tBu)Cl3 as a radical, in the gas", "Loss of X from SiCl3X as a radical, in the gas", "Loss of CH2tBu from Si(CH2tBu)Z3 as a radical, in the gas"], "method": {"program": "The DFT code, in Gaussian basis sets, with all electrons and scalar relativity (X2C).", "structures": "Shapes, conformers and spins were searched with the learned potential OrbMol-v2. The lowest few of each spin were then relaxed in PBE0-D3(BJ), which also gave the harmonic vibrations. That used x2c-TZVPPall on C and H, and the energies' basis on other atoms.", "energies": "Single points on those structures, each with a search for lower electronic states, in x2c-TZVPPall (quadruple zeta from K on) with added diffuse functions, and with no counterpoise correction. Open shells are unrestricted, and so is a singlet where that lowers it. Each species has the spin that is lowest in ωB97M-V, which is the main method. ωB97M(2) is a double hybrid.", "CCSD(T)": "On restricted Hartree–Fock orbitals, in x2c-TZVPPall, plus MP2's change on going to x2c-QZVPPall with added diffuse functions. Hf to Hg instead have cc-pwCVTZ-PP and cc-pwCVQZ-PP, with core potentials. The valence is correlated, with any shells just under it, and the rest is frozen. It isn't extrapolated to a complete basis.", "thermal_terms": "An ideal gas at 1 bar, of rigid rotors with PBE0-D3(BJ)'s unscaled harmonic vibrations. The entropy of modes under about 100 cm⁻¹ is damped by Grimme's formula. Only one conformer counts, so entropies and free energies of floppy molecules are rough. All the methods share these terms, and the spin–orbit shift.", "charges_and_bond_orders": "Intrinsic charges and spin populations come from the DFT code's own form of intrinsic atomic orbitals, and bond orders are Wiberg–Mayer indices in similar orbitals.", "spin_orbit_coupling": "Only degenerate radicals' first-order lowering is counted, from their PBE0 orbitals, or for a free atom from the DFT code's built-in PBE atom."}, "check_against_measurements": "On 36 measured main-group bond enthalpies (nearly all to H, halogens or alkyls, and none of them to Ga or In), ωB97M-V is off by a mean of 10 kJ/mol (3.1%), and passes the marks that were set beforehand. Its changes between like molecules are 18% off, and 40 of the 40 clear ones have the right sign. The other methods' mean errors are PBE0-D3(BJ) 4.7% on 39, r²SCAN-D4 5.4% on 39, ωB97M(2) 3.3%, CCSD(T) 3.3% on 38. Cases that the two ωB97M functionals were probably fitted to don't count for those.", "check_of_the_search": "Of 139 random reactions that were searched again, with 2.5 times the effort and other random starts, 0 of 263 species and 2 of 32 saddles came out over 4 kJ/mol lower. The largest fall in a barrier was 41 kJ/mol (13%). The reaction enthalpies moved by a mean of 0.1 kJ/mol (0.04%). That leaves out 1 whose repeat hadn't ended.", "products_less_reactants": {"enthalpy_at_298_K_kJ_per_mol": {"ωB97M-V": 384.9, "PBE0-D3(BJ)": 361.1, "r²SCAN-D4": 340.8, "ωB97M(2)": 385.8, "CCSD(T)": 378.3}, "agreement": "The 5 values agree on its sign. They span 45 kJ/mol, or 12% of ωB97M-V's.", "its_parts_kJ_per_mol": {"ωB97M-V electronic energy": 398.7, "spin–orbit shift": 0.0, "PBE0-D3(BJ) zero-point energy": -16.6, "heating to 298 K": 2.8}, "PBE0-D3(BJ)_entropy_at_298_K_J_per_mol_K": 200, "ωB97M-V_Gibbs_energy_at_1_bar_kJ_per_mol": {"298 K": 325, "500 K": 283, "700 K": 241}, "D3(BJ)_dispersion's_part_of_PBE0's_value_kJ_per_mol": 20.2}, "the_broken_bond_in_PBE0-D3(BJ)": {"ligand": "CH2tBu", "distances_Å": {"Si–C": 1.855}, "bond_order": 0.87, "relaxed_force_constant_N_per_m": 287, "ligand's_intrinsic_charge_e": -0.22, "ligand's_Bader_charge_e": -0.61, "electronic_energy_to_part_the_unrelaxed_fragments_kJ_per_mol": 412, "their_relaxation_afterwards_kJ_per_mol": {"the rest": -2, "the ligand": -37}}, "ceilings_on_the_rate": {"method": "A rough ceiling, as no path was searched: the equilibrium constant, times the rate at which the two products would rejoin if every collision of hard spheres 5 Å across did so, and at most kT/h. A barrier to rejoining, a change of spin or the need to line up makes the real rate lower, perhaps by powers of ten. It's the forward rate alone, in the high-pressure limit, so a small molecule at a reactor's pressure can be far slower, and a surface far faster. The rates aren't checked against measurements, and an error of 10 kJ/mol changes one 8-fold at 300 °C. The methods share their entropies, whose error can be tenfold too, and isn't in the spread.", "200 °C": {"log10_of_the_rate_per_s": {"ωB97M-V": -22.1, "PBE0-D3(BJ)": -19.5, "r²SCAN-D4": -17.3, "ωB97M(2)": -22.2, "CCSD(T)": -21.4}, "spread_across_methods_in_powers_of_ten": 5.0, "in_ωB97M-V": {"set_by": "the products' parting", "ΔH_kJ_per_mol": 384, "log10_of_the_prefactor_of_exp(−ΔH/RT)_per_s": 20.3}}, "300 °C": {"log10_of_the_rate_per_s": {"ωB97M-V": -14.7, "PBE0-D3(BJ)": -12.5, "r²SCAN-D4": -10.7, "ωB97M(2)": -14.8, "CCSD(T)": -14.1}, "spread_across_methods_in_powers_of_ten": 4.1, "in_ωB97M-V": {"set_by": "the products' parting", "ΔH_kJ_per_mol": 384, "log10_of_the_prefactor_of_exp(−ΔH/RT)_per_s": 20.3}}, "400 °C": {"log10_of_the_rate_per_s": {"ωB97M-V": -9.5, "PBE0-D3(BJ)": -7.6, "r²SCAN-D4": -6.0, "ωB97M(2)": -9.5, "CCSD(T)": -9.0}, "spread_across_methods_in_powers_of_ten": 3.5, "in_ωB97M-V": {"set_by": "the products' parting", "ΔH_kJ_per_mol": 383, "log10_of_the_prefactor_of_exp(−ΔH/RT)_per_s": 20.3}}}, "species": [{"species": "Si(CH2tBu)Cl3", "name": "trichloro(neopentyl)silane", "formula": "C5H11Cl3Si", "spin": "singlet", "starts_relaxed": {"by the learned potential": 24, "by DFT, until clearly higher": 2}, "in_PBE0-D3(BJ)": {"bonds_to_the_centre": [{"ligand": "CH2tBu", "count": 1, "distances_Å": {"Si–C": 1.855}, "bond_order": 0.87, "relaxed_force_constant_N_per_m": 287, "ligand's_intrinsic_charge_e": -0.22}, {"ligand": "Cl", "count": 3, "distances_Å": {"Si–Cl": 2.045}, "bond_order": 0.89, "relaxed_force_constant_N_per_m": 280, "ligand's_intrinsic_charge_e": -0.31}], "angles_degrees": {"C–Si–Cl": [108, 112, 115], "Cl–Si–Cl": [107]}, "centre's_charge_e": {"intrinsic": 1.14, "Bader": 2.89}, "dipole_moment_D": 2.41, "highest_filled_level_eV": -8.7, "orbital_gap_eV": 8.3, "zero_point_energy_kJ_per_mol": 409.1, "entropy_at_298_K_J_per_mol_K": 459, "strongest_harmonic_infrared_bands_[cm⁻¹,km/mol]": [[574, 120], [587, 170], [764, 54], [3039, 47], [3117, 82]], "atoms_Å": "Si 0.000 0.000 0.000; C 0.612 -0.399 3.213; C 1.246 -1.436 2.292; C 0.415 -2.715 2.308; C 2.653 -1.758 2.795; C 1.379 -0.903 0.852; H 1.166 0.542 3.198; H 0.600 -0.767 4.242; H -0.421 -0.185 2.929; H 0.368 -3.120 3.322; H -0.606 -2.540 1.970; H 0.859 -3.478 1.664; H 3.273 -0.859 2.830; H 3.146 -2.484 2.145; H 2.612 -2.180 3.801; H 1.659 -1.721 0.180; H 2.205 -0.182 0.800; Cl 0.462 0.095 -1.989; Cl -1.842 -0.870 0.158; Cl -0.177 1.924 0.667"}}, {"species": "SiCl3", "name": "silicon trichloride", "formula": "Cl3Si", "spin": "doublet", "⟨S²⟩_in_ωB97M-V": 0.752, "starts_relaxed": {"by the learned potential": 16, "by DFT, until clearly higher": 3}, "in_PBE0-D3(BJ)": {"bonds_to_the_centre": [{"ligand": "Cl", "count": 3, "distances_Å": {"Si–Cl": 2.043}, "bond_order": 0.97, "relaxed_force_constant_N_per_m": 277, "ligand's_intrinsic_charge_e": -0.28}], "angles_degrees": {"Cl–Si–Cl": [109]}, "centre's_charge_e": {"intrinsic": 0.83, "Bader": 2.2}, "centre's_intrinsic_spin_population": 0.73, "dipole_moment_D": 0.56, "highest_filled_level_eV": -7.11, "orbital_gap_eV": 3.62, "zero_point_energy_kJ_per_mol": 13.2, "entropy_at_298_K_J_per_mol_K": 320, "strongest_harmonic_infrared_bands_[cm⁻¹,km/mol]": [[162, 2], [237, 5], [470, 19], [586, 336]], "atoms_Å": "Si 0.000 0.000 0.000; Cl 1.492 -1.090 -0.872; Cl 0.584 1.951 0.158; Cl -0.384 -0.747 1.862"}}, {"species": "CH2tBu", "name": "neopentyl radical", "formula": "C5H11", "smiles": "[CH2]C(C)(C)C", "spin": "doublet", "⟨S²⟩_in_ωB97M-V": 0.753}], "run_times": ["search over shapes, conformers and spins, with the learned potential OrbMol-v2, 3 runs (4 to 20 atoms): 11 to 87 s each on 4 vCPUs (AMD EPYC).", "PBE0-D3(BJ) relaxations and vibrations, in the DFT code (20 atoms): 221 s on 8 vCPUs (AMD EPYC).", "single points in four functionals, with PBE0's charges and bond orders, in the DFT code (20 atoms): 134 s on 8 vCPUs (AMD EPYC).", "PBE0-D3(BJ) relaxations and vibrations, in the DFT code, 2 runs (4 to 16 atoms): 69 to 80 s each on 4 vCPUs (AMD EPYC).", "single points in four functionals, with PBE0's charges and bond orders, in the DFT code, 2 runs (4 to 16 atoms): 15 to 75 s each on 4 vCPUs (AMD EPYC).", "CCSD(T) in a triple-zeta basis, and MP2 in a quadruple-zeta one, in the DFT code (20 atoms): 291 s on 32 vCPUs (AMD EPYC).", "CCSD(T) in a triple-zeta basis, and MP2 in a quadruple-zeta one, in the DFT code (4 atoms): 19 s on 8 vCPUs (AMD EPYC).", "CCSD(T) in a triple-zeta basis, and MP2 in a quadruple-zeta one, in the DFT code (16 atoms): 175 s on 16 vCPUs (AMD EPYC).", "PBE0-D3(BJ) single points of the two unrelaxed fragments, in the DFT code (4 atoms): 6 s on 8 vCPUs (AMD EPYC)."]}